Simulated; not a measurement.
{"formula": "PbThI6", "space_group": "P-31c", "property": "spin–orbit splittings at the band edges", "method": {"name": "r²SCAN with spin–orbit coupling", "program": "dft", "known_error": "In our tests on 11 semiconductors with no atom heavier than tellurium, r²SCAN's split-off energies were typically 5% under the measured ones (in Carrier and Wei, arXiv:cond-mat/0403409), while its gaps are usually too narrow, and its spin splittings have had only one test against measurement (Sakano et al., arXiv:1205.3005)."}, "notes": ["The bands, and so the gap, were made self-consistent with spin–orbit coupling, with no atom moved.", "The crystal has an inversion, which with time reversal keeps every level twofold, so no band's spins are split.", "Coordinates of k are in the reciprocal axes of the conventional cell.", "The remaining notes are on the crystal's structure and ground state.", "A real form can lie above another if it is made at high pressure or temperature. DFT can also misrank two forms, as r²SCAN puts rutile above anatase, and hcp Co above bcc.", "Without spin–orbit coupling, the gap in r²SCAN+rVV10 of a halide of Tl or Pb is typically about 10% too narrow.", "With spin–orbit coupling a gap in r²SCAN+rVV10 is usually too narrow, so it needn't be nearer the real one than the gap without."], "caution": "The crystal's structure or ground state is in some doubt; see the notes after the results.", "values": {"r²SCAN_gap_without_the_coupling_eV": 2.66, "r²SCAN_gap_with_the_coupling_eV": 2.09, "valence_top_at": "Γ", "conduction_bottom_at": "near k = (0.33, 0.33, 0.46)", "valence_spin_splitting_meV": 0, "valence_spin_splitting_coefficient_α_eV_Å": 0, "conduction_spin_splitting_meV": 0, "conduction_spin_splitting_coefficient_α_eV_Å": 0}, "structure": {"cell": {"a": 7.624, "c": 14.1}, "sites": [["Pb", "2b", 0, 0, 0], ["Th", "2c", "1/3", "2/3", 0.25], ["I", "12i", -0.0087, 0.3456, 0.1267]], "relaxed_in": "r²SCAN+rVV10", "starting_structure": "a calculated one from the Materials Project"}, "ground_state": {"method": "r²SCAN+rVV10", "program": "dft", "energy_above_hull_meV_per_atom": 49, "magnetic_order": "none"}, "notes_on_the_results": {"notes": ["Without the coupling, neither edge is a threefold level that lies clear of the other bands, so no split-off energy is given.", "The remaining notes are on the crystal's structure and ground state.", "The crystal lies 49 meV per atom above another structure of this formula, one from our own calculations in space group P2_1/m."]}, "run_times": {"this_property": ["r²SCAN single point, 2 runs (16 atoms): 15 s (18 k-points) and 29 s (75 k-points) on 4 vCPUs (AMD EPYC).", "r²SCAN single point with band energies, 2 runs (16 atoms, 18 k-points): 13 s (bands at 21 k-points) and 15 s (bands at 30 k-points) on 16 vCPUs (AMD EPYC).", "r²SCAN single point with band energies (16 atoms, 18 k-points, bands at 11 k-points): 30 s on 4 vCPUs (AMD EPYC).", "r²SCAN+SOC single point with band energies (16 atoms, 18 k-points, with a search for the band edges over many further k-points): 26 s on 16 vCPUs (AMD EPYC).", "Together these used 19 vCPU-minutes."]}}